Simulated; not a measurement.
{"formula": "CaSb2F8", "space_group": "C2/m", "property": "vacancy", "of": {"defect": "Ca vacancy", "charge": 0}, "method": {"name": "r²SCAN+rVV10 supercell, relaxed in a fixed cell", "program": "dft", "known_error": "In 25 pure metals the vacancy's energy was 0.3 eV from the measured one on average and up to 1.1 eV off, and five vacancies other than O's in compounds with a gap were 0.2 to 1.1 eV too low; no alloy or metallic compound was checked, and of magnetic compounds only two oxides, whose O vacancies were 0.3 and 0.9 eV too high."}, "notes": ["Only the neutral defect was calculated, though in a crystal with a gap a charged one may cost less.", "The values leave out spin–orbit coupling.", "The remaining notes are on the crystal's structure and ground state.", "The gap of a halide in r²SCAN+rVV10 is typically 25 to 35% too narrow, by our tests."], "structure": {"cell": {"a": 9.615, "b": 7.192, "c": 5.158, "beta": 106.9}, "sites": [["Ca", "2a", 0, 0, 0], ["Sb", "4i", 0.3389, 0, 0.6805], ["F", "4i", 0.1377, 0, 0.7041], ["F", "4i", 0.3891, 0, 0.0806], ["F", "8j", 0.1554, 0.2121, 0.2395]], "relaxed_in": "r²SCAN+rVV10", "starting_structure": "a calculated one from the Alexandria database"}, "values": {"formation_energy_with_its_atom_put_in_its_element_eV": null, "element_as": null, "change_of_net_moment_muB": null}, "ground_state": {"method": "r²SCAN+rVV10", "program": "dft", "energy_above_hull_meV_per_atom": 23, "magnetic_order": "none"}, "notes_on_the_results": {"notes": ["Its energy isn't settled. Of the 49 atoms over 5.2 Å away, it moves 6 by more than the 0.5 Å that is allowed. The largest such move is F's 1.26 Å, so the supercell may be too small for it, or the crystal unstable. In a supercell of 88 atoms that repeats every 11.9 Å, the calculation gave 8.94 eV for the vacancy, against fcc Ca (space group Fm-3m). A lone vacancy's energy in this crystal may be very different, so nothing here counts as a value. A learned potential (PET-OMat) gave DFT its first guess. Four further starting structures for DFT had a new bond between two of the vacancy's anions. One of those gave the lowest form, though those anions moved apart again."]}, "run_times": {"this_property": ["The learned potential PET-OMat, relaxations of a supercell with a vacancy (87 atoms, 1 defect position): 1.9 min on 16 vCPUs (AMD EPYC).", "r²SCAN+rVV10 relaxation in a fixed cell, 9 runs (4 k-points): from 29 s (87 atoms, 12 steps) to 1.9 min (87 atoms, 21 steps) on 16 vCPUs (AMD EPYC), summing to 9.8 min.", "r²SCAN+rVV10 single point, 19 runs: from 8 s (11 atoms, 128 k-points) to 70 s (87 atoms, 16 k-points) on 16 vCPUs (AMD EPYC), summing to 9.8 min.", "r²SCAN+rVV10 single point (11 atoms, 32 k-points): 8 s on 4 vCPUs (AMD EPYC).", "Together these used 5.7 vCPU-hours.", "Its runs, timed or not, include those on the perfect crystal, but not any shared ones behind its element's energy."]}}